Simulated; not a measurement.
{"formula": "La6HfO12", "space_group": "R-3", "property": "vacancy", "of": {"defect": "La vacancy", "charge": 0}, "method": {"name": "r²SCAN supercell, relaxed in a fixed cell", "program": "dft", "known_error": "In 25 pure metals the vacancy's energy was 0.3 eV from the measured one on average and up to 1.1 eV off; no alloy or metallic compound was checked, and of magnetic compounds only two oxides, whose O vacancies were 0.3 and 0.9 eV too high."}, "notes": ["It is in a ferromagnetic supercell of 57 atoms that repeats every 9.9 Å.", "In the compound the chemical potential of La is at most its element's, and wherever it is lower, the vacancy costs less by as much.", "The values leave out spin–orbit coupling.", "The remaining notes are on the crystal's structure and ground state.", "r²SCAN can give a metal moments that are too large, or that the real one lacks, and can choose the wrong order."], "caution": "The crystal's structure or ground state is in some doubt; see the notes after the results.", "values": {"formation_energy_with_its_atom_put_in_its_element_eV": 10.58, "the_same_with_no_atom_moved_eV": 14.49, "element_as": "double hcp La (space group P6_3/mmc)", "change_of_net_moment_muB": -1.1}, "structure": {"cell": {"a": 10.412, "c": 9.898}, "sites": [["La", "18f", 0.0568, 0.2631, 0.657], ["Hf", "3a", 0, 0, 0], ["O", "18f", 0.0427, 0.2278, 0.4029], ["O", "18f", 0.0408, 0.1935, 0.8939]], "relaxed_in": "r²SCAN", "starting_structure": "a calculated one from the Alexandria database"}, "ground_state": {"method": "r²SCAN", "program": "dft", "energy_above_hull_meV_per_atom": 96, "magnetic_order": "ferromagnetic"}, "notes_on_the_results": {"notes": ["Relaxing moves the nearest atoms: 7 O by between 1.31 Å inwards and 0.56 Å outwards. The distances that shorten by 0.4 Å or more, to under 3.6 Å, are 2 O–O from 2.91 to 1.35 Å, 1 O–O from 3.78 to 2.26 Å, 1 O–O from 2.91 to 2.47 Å and 1 O–O from 4.07 to 3.45 Å.", "The vacancy is set against the supercell relaxed without it, which lies 0.03 eV under the undistorted crystal. One O lies 7.0 Å away, about as far as the supercell reaches, yet its bond to one O, which is 4.8 Å from the defect, goes from 2.78 to 2.90 Å. So the distortion may be that of the defect and its copies together, and a lone one's may differ. A learned potential (PET-OMat) gave DFT its first guess. It also pushed the atoms around this vacancy to look for other minima, and the lowest that it reached in that way led DFT to the form that counts. Such a search can miss a still lower one. Also relaxed: the same site from the undistorted crystal, 2.78 eV higher (its largest move is O's 0.44 Å). That comparison is only on the relaxation's coarser k-points.", "The remaining notes are on the crystal's structure and ground state.", "The ground state's Fermi level lies about 0.2 eV below a gap of about 4.5 eV, with 2 holes between them for every 19 atoms. The crystal's carriers and moments are those of holes in its anions' p bands. A functional without exact exchange spreads such holes too far, and so can a hybrid on the same symmetric structure. A real crystal would probably trap them, on single anions or in bonds between two, and not be a magnetic metal."]}, "run_times": {"this_property": ["The learned potential PET-OMat, relaxations of a supercell with a vacancy (56 atoms, 1 defect position): 42 s on 16 vCPUs (Intel Xeon).", "r²SCAN relaxation in a fixed cell, 3 runs (18 k-points, spin-polarised): from 2.6 min (56 atoms, 13 steps) to 5.6 min (57 atoms, 16 steps) on 16 vCPUs (AMD EPYC), summing to 13 min.", "r²SCAN single point, 2 runs (spin-polarised): 61 s (56 atoms, 18 k-points) and 2.8 min (19 atoms, 540 k-points) on 16 vCPUs (AMD EPYC).", "r²SCAN single point (19 atoms, 54 k-points, spin-polarised): 20 s on 4 vCPUs (AMD EPYC).", "r²SCAN single point, 2 runs (180 k-points, spin-polarised): 5.2 min (56 atoms) and 5.4 min (57 atoms) on 32 vCPUs (AMD EPYC).", "Together these used 10 vCPU-hours.", "Its runs, timed or not, include those on the perfect crystal, but not any shared ones behind its element's energy."]}}